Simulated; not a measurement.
{"series": "Single impacts of Ar at 50 eV on Si₀.₅Ge₀.₅(100), along the normal, aimed at point 1 of an evenly scattered sequence", "what_changes": "the surface's ending or coverage, and with it the atoms at the aim", "about": "These values are gathered from the members' own records, and the series may have further members that aren't given here. A pair of members is compared in the methods that have both. The methods disagree on it if two put it in opposite orders, each by more than any stated margin, and it's otherwise too close to tell if one is within that margin. Signs are counted likewise. A percentage is null where the mean size is within the margin. Agreement between methods doesn't show that they're right.", "quantities": [{"quantity": "the share of its energy that the projectile takes away, in %", "methods_and_checks": ["Each value is from one trajectory of a neutral atom into a slab at rest, by Born–Oppenheimer dynamics in VASP in the functional that is named. It hasn't been checked against measurements. The periodic cells are small, which can change what leaves and the damage. Such cells were tested against much larger ones with Ar, on a learned potential. Where either cell lost an atom off its top, both lost as many in about 70%. The counts of broken bonds differed by 28% of their mean. Bonds are judged by distance."], "members": [{"member": "Si₀.₅Ge₀.₅(100)-(2×1), with one Cl on each dimer atom", "note": "In r²SCAN: The Ar is reflected, and keeps 0.93 eV (1.9% of its energy). Knocked off the top: Cl. The impact reaches the slab's back, so the slab wasn't relaxed. Its own record lists a doubt.", "r²SCAN": 1.9}, {"member": "Si₀.₅Ge₀.₅(100)-(2×1), with one H on each dimer atom", "note": "In r²SCAN: The Ar is still trapped at the end, and once relaxed lies 2.8 Å beneath the host's top, 2.63 Å from the nearest Si. Knocked off the top: H₂ (stretched, or already in pieces). Once relaxed, atoms of the slab that have moved by over 1 Å: 2 Ge and 3 Si (the deepest began 2.8 Å beneath the host's top). The furthest move is 2.02 Å. Bonds between its remaining atoms that are broken: 2 Si–Si and 2 Ge–Si. New ones: 2 Si–Si and 1 Ge–Si (2.42 to 2.68 Å). Its own record lists a doubt.", "r²SCAN": 0.0}, {"member": "bare Si₀.₅Ge₀.₅(100), with buckled dimers (p(2×2))", "note": "It's left out, since recoils collided across the periodic cell's side. Its own record lists a doubt."}]}, {"quantity": "the projectile's greatest depth beneath the top layer of Si and Ge atoms, in Å", "methods_and_checks": ["Each value is from one trajectory of a neutral atom into a slab at rest, by Born–Oppenheimer dynamics in VASP in the functional that is named. It hasn't been checked against measurements. That layer's height is the one above which the slab at rest has about one such atom per 30 Å²."], "members": [{"member": "Si₀.₅Ge₀.₅(100)-(2×1), with one Cl on each dimer atom", "note": "Its highest Si, which is bonded to 3 Ge and 1 Cl, lies 0.0 Å above that layer, and its highest atom of any kind 2.1 Å. Its own record lists a doubt.", "r²SCAN": -1.2}, {"member": "Si₀.₅Ge₀.₅(100)-(2×1), with one H on each dimer atom", "note": "Its highest Ge, which is bonded to 2 Ge, 1 Si and 1 H, lies 0.0 Å above that layer, and its highest atom of any kind 1.5 Å. Its own record lists a doubt.", "r²SCAN": 4.37}, {"member": "bare Si₀.₅Ge₀.₅(100), with buckled dimers (p(2×2))", "note": "Its highest Ge, which is bonded to 2 Ge and 1 Si, lies 0.9 Å above that layer, and its highest atom of any kind 0.9 Å. Its own record lists a doubt."}]}, {"quantity": "the greatest kinetic energy of any of the slab's atoms, in eV", "methods_and_checks": ["Each value is from one trajectory of a neutral atom into a slab at rest, by Born–Oppenheimer dynamics in VASP in the functional that is named. It hasn't been checked against measurements."], "members": [{"member": "Si₀.₅Ge₀.₅(100)-(2×1), with one Cl on each dimer atom", "note": "Its own record lists a doubt.", "r²SCAN": 26.61}, {"member": "Si₀.₅Ge₀.₅(100)-(2×1), with one H on each dimer atom", "note": "Its own record lists a doubt.", "r²SCAN": 9.0}, {"member": "bare Si₀.₅Ge₀.₅(100), with buckled dimers (p(2×2))", "note": "Its own record lists a doubt.", "r²SCAN": 22.53}]}, {"quantity": "the potential energy at the step with the greatest force on the projectile, in eV", "methods_and_checks": ["Single points in VASP on structures from one r²SCAN trajectory for each member, counted from the slab at rest and the projectile far away. All the methods share those structures, and what an impact leaves is partly chance, so their agreement doesn't make a jump between members a trend. No such energy has been checked against a measurement."], "members": [{"member": "Si₀.₅Ge₀.₅(100)-(2×1), with one Cl on each dimer atom", "note": "Its own record lists a doubt.", "r²SCAN": 22.51, "r²SCAN+rVV10": 22.39, "PBEsol": 21.54, "RPBE": 22.61}, {"member": "Si₀.₅Ge₀.₅(100)-(2×1), with one H on each dimer atom", "note": "Its own record lists a doubt.", "r²SCAN": 11.57, "r²SCAN+rVV10": 11.39, "PBEsol": 10.72, "RPBE": 11.88}, {"member": "bare Si₀.₅Ge₀.₅(100), with buckled dimers (p(2×2))", "note": "Its own record lists a doubt.", "r²SCAN": 21.71, "r²SCAN+rVV10": 21.55, "PBEsol": 20.9, "RPBE": 22.14}], "agreement": {"margin": 0.2, "all methods": {"on_each_member's_sign": {"agree": 3, "disagree": 0}, "on_each_pair's_order": {"agree": 3, "disagree": 0}}, "r²SCAN+rVV10 against r²SCAN": {"on_each_member's_sign": {"agree": 3, "disagree": 0}, "on_each_pair's_order": {"agree": 3, "disagree": 0}, "mean_difference": -0.153, "mean_absolute_difference_as_percent_of_the_mean_size": 0.8, "mean_absolute_difference_in_changes_between_members_as_percent_of_their_mean_size": 0.5}, "PBEsol against r²SCAN": {"on_each_member's_sign": {"agree": 3, "disagree": 0}, "on_each_pair's_order": {"agree": 3, "disagree": 0}, "mean_difference": -0.877, "mean_absolute_difference_as_percent_of_the_mean_size": 4.7, "mean_absolute_difference_in_changes_between_members_as_percent_of_their_mean_size": 1.5}, "RPBE against r²SCAN": {"on_each_member's_sign": {"agree": 3, "disagree": 0}, "on_each_pair's_order": {"agree": 3, "disagree": 0}, "mean_difference": 0.28, "mean_absolute_difference_as_percent_of_the_mean_size": 1.5, "mean_absolute_difference_in_changes_between_members_as_percent_of_their_mean_size": 3.0}}}]}